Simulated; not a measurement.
{"material": "Cr(110) on Li-ended LiAlO₂(101) (γ-LiAlO₂ structure)", "family": "metal films on oxides and halides", "design": {"metal": "Cr(110)", "substrate": "LiAlO2(101):Li"}, "interface": "Cr(110) on Li-ended LiAlO₂(101) (γ-LiAlO₂ structure)", "metal_structure": "bcc", "model": "A clean film on a clean face, at 0 K. It is strained to a common cell with at least six of its atoms to a layer, and never to a smaller one or a multiple of that, even where the two lattices match, so it usually meets the face at many different sites. The work of adhesion is the work to part them, or twice the metal's surface energy if that is less. The contact angle follows from it by the Young–Dupré equation.", "method": "r²SCAN+rVV10 with PAW at 450 eV, in our DFT code. The learned potential PET-MAD searched for the face's reconstruction and the film's placing, and DFT relaxed the lowest that it found, with the ceramic's lower half held and the film's outer layers rigid. There is no dipole correction. Each material's crystal and surface energy, and an insulator's band edges, were calculated once beforehand, and aren't among this design's timed runs.", "check_against_measurements": {"summary": "The work of adhesion was compared with published wetting, mostly read at second hand (Harding 1970, Ogino 1973, Li 1992, Gladkikh 2015, and others). Nearly all is of liquid drops, whose works were divided by 0.78, the median ratio of the liquids' measured tensions to the calculated surface energies. On 46 pairs, changes were 0.73 J/m² off, against 0.84 for predicting none, but changes of substrate alone were no better than predicting none, and Fe, Co and Ni on silica came out about 1 J/m² too low. So the least change is supported only for a change of metal. A single contact angle, fitted to all pairs, does better, at 0.60. Pairs that reacted in the laboratory were left out, though some are allowed here, such as Ti on MgO. The angle was not scored, and the height and the barrier are unchecked. Three pairs that were found later, on Y₂O₃ and BaTiO₃, were missed by 0.4 to 0.6 J/m², and leave those figures nearly as they are. Only 16 of the listed crystals were compared, so the rest are unchecked, as are films of Sb, Bi and compounds.", "properties": {"work of adhesion": {"bar": "missed, with an error in a change of 0.73 J/m² where at most 0.45 was allowed, and 73% of signs right where 80% were needed", "least_change_taken_as_resolved": "0.8 J/m²"}}, "failed": {"a work of adhesion's change between two substrates": "an error in a change of 0.68 J/m², against a bar of 0.45 and 0.60 for predicting no change"}}, "warnings": ["This face's ending names its highest atoms, or an ionic crystal's highest cation, which needn't make up its whole outer plane.", "This method makes chromium far too magnetic, with 2.4 to 2.8 μB inside test films and a lattice constant of 2.945 Å in our DFT code, and 2.7 μB and 2.950 Å for the crystal in VASP, against a measured 0.62 μB and 2.884 Å (as quoted by Harris-Lee et al. 2021, arXiv:2103.02532). Held nonmagnetic, in cells of other strains, its surface energy was a quarter higher, and its work to part about 0.1 J/m² higher on three oxides and 1.0 higher on one nitride. So its values needn't be real chromium's.", "The pair was screened for reactions by a potential with no spin, which can miss this metal's."], "work_of_adhesion_J_per_m2": 0.98, "work_to_part_J_per_m2": 0.98, "work_to_part_before_sides_relax_J_per_m2": 1.82, "work_to_part_by_PET_MAD_J_per_m2": 0.63, "given_back_as_sides_relax_J_per_m2": {"film": 0.14, "ceramic": 0.69}, "contact_angle_degrees": 133, "metal_surface_energy_J_per_m2": 3.13, "ceramic_surface_energy_mean_of_both_faces_J_per_m2": 1.73, "first_layer_above_highest_ceramic_atom_angstrom": 1.61, "first_layer_to_nearest_ceramic_atom": {"Cr–O": {"least_angstrom": 2.06, "mean_angstrom": 2.8, "film_atoms": 20, "film_atoms_near_the_least": 9, "near_means_within_angstrom": 0.35}, "Cr–Al": {"least_angstrom": 3.18, "mean_angstrom": 3.99, "film_atoms": 20, "film_atoms_near_the_least": 3, "near_means_within_angstrom": 0.35}, "Cr–Li": {"least_angstrom": 2.37, "mean_angstrom": 2.83, "film_atoms": 20, "film_atoms_near_the_least": 10, "near_means_within_angstrom": 0.35}}, "in_the_top_angstrom_of_a_cell_of_the_bare_face": "2 Li and 2 O", "area_angstrom2": 124.7, "film_principal_strains": [0.0444, -0.0269], "angle_as_laid_between_film_shortest_in_plane_bond_and_face_shortest_repeat_degrees": 0.0, "k_mesh": [5, 1, 1], "electron_barrier_with_HSE06_edges_eV": 1.63, "ceramic_HSE06_gap_on_its_mesh_eV": 6.59, "barrier_range_over_the_middle_atoms_eV": 0.45, "barrier_definition": "The bulk's HSE06 conduction edge, lined up on the electrostatic potential at the slab's middle atoms, less the slab's r²SCAN+rVV10 Fermi level. The range is the span of those atoms' line-ups. That span is between single sites of a thin, relaxed slab, and isn't the mean's error. In 173 test designs the innermost atoms alone moved the mean by at most about 0.25 eV.", "bulk_HSE06_and_r2SCAN_edges_seconds_on_16_CPUs": 29, "crystals": ["LiAlO₂ is indexed in P41212, with a = 5.143 Å, c = 6.233 Å, as DFT relaxed it. It started from the Crystallography Open Database's entry 4002659, which PET-MAD relaxed first."], "structure_relaxed_by_PET_MAD": {"cell_angstrom": [[0.0, 5.143, 0.0], [-24.242, 0.0, 0.0], [0.0, 0.0, 30.104]], "elements": ["O", "O", "O", "Al", "Al", "Al", "O", "O", "O", "O", "O", "O", "Al", "Al", "Al", "Al", "Al", "Al", "O", "O", "O", "O", "O", "O", "Al", "Al", "Al", "O", "O", "O", "Li", "Li", "Li", "O", "O", "O", "Li", "Li", "Li", "Li", "Li", "Li", "O", "O", "O", "Li", "Li", "Li", "O", "O", "O", "Al", "Al", "Al", "O", "O", "O", "O", "O", "O", "Al", "Al", "Al", "Al", "Al", "Al", "O", "O", "O", "O", "O", "O", "Al", "Al", "Al", "O", "O", "O", "Li", "Li", "Li", "O", "O", "O", "Li", "Li", "Li", "Li", "Li", "Li", "O", "O", "O", "Li", "Li", "Li", "O", "O", "O", "Al", "Al", "Al", "O", "O", "O", "O", "O", "O", "Al", "Al", "Al", "Al", "Al", "Al", "O", "O", "O", "O", "O", "O", "Al", "Al", "Al", "O", "O", "O", "Li", "Li", "Li", "O", "O", "O", "Li", "Li", "Li", "Li", "Li", "Li", "O", "O", "O", "Li", "Li", "Li", "Cr", "Cr", "Cr", "Cr", "Cr", "Cr", "Cr", "Cr", "Cr", "Cr", "Cr", "Cr", "Cr", "Cr", "Cr", "Cr", "Cr", "Cr", "Cr", "Cr", "Cr", "Cr", "Cr", "Cr", "Cr", "Cr", "Cr", "Cr", "Cr", "Cr", "Cr", "Cr", "Cr", "Cr", "Cr", "Cr", "Cr", "Cr", "Cr", "Cr", "Cr", "Cr", "Cr", "Cr", "Cr", "Cr", "Cr", "Cr", "Cr", "Cr", "Cr", "Cr", "Cr", "Cr", "Cr", "Cr", "Cr", "Cr", "Cr", "Cr", "Cr", "Cr", "Cr", "Cr", "Cr", "Cr", "Cr", "Cr", "Cr", "Cr", "Cr", "Cr", "Cr", "Cr", "Cr", "Cr", "Cr", "Cr", "Cr", "Cr"], "positions_angstrom": [[-4.962, 1.299, 5.5], [-13.043, 1.299, 5.5], [-21.124, 1.299, 5.5], [-6.441, 0.74, 6.029], [-14.522, 0.74, 6.029], [-22.603, 0.74, 6.029], [-7.016, 4.312, 5.919], [-15.097, 4.312, 5.919], [-23.178, 4.312, 5.919], [-2.26, 0.896, 6.5], [-10.341, 0.896, 6.5], [-18.422, 0.896, 6.5], [-2.227, 4.379, 6.811], [-10.308, 4.379, 6.811], [-18.389, 4.379, 6.811], [-3.824, 1.706, 6.714], [-11.905, 1.706, 6.714], [-19.986, 1.706, 6.714], [-3.62, 3.436, 6.876], [-11.701, 3.436, 6.876], [-19.782, 3.436, 6.876], [-7.287, 1.692, 7.191], [-15.368, 1.692, 7.191], [-23.449, 1.692, 7.191], [-7.358, 3.442, 7.348], [-15.438, 3.442, 7.348], [-23.519, 3.442, 7.348], [-0.974, 3.696, 7.739], [-9.054, 3.696, 7.739], [-17.135, 3.696, 7.739], [-1.046, 1.598, 7.747], [-9.127, 1.598, 7.747], [-17.208, 1.598, 7.747], [-4.386, 1.087, 8.312], [-12.467, 1.087, 8.312], [-20.548, 1.087, 8.312], [-4.598, 4.178, 8.351], [-12.678, 4.178, 8.351], [-20.759, 4.178, 8.351], [-6.155, 1.641, 8.861], [-14.236, 1.641, 8.861], [-22.316, 1.641, 8.861], [-6.369, 3.68, 8.8], [-14.45, 3.68, 8.8], [-22.53, 3.68, 8.8], [-1.721, 3.531, 9.482], [-9.802, 3.531, 9.482], [-17.882, 3.531, 9.482], [-1.756, 1.491, 9.534], [-9.837, 1.491, 9.534], [-17.918, 1.491, 9.534], [-3.392, 0.911, 9.764], [-11.473, 0.911, 9.764], [-19.553, 0.911, 9.764], [-3.394, 4.293, 9.971], [-11.474, 4.293, 9.971], [-19.555, 4.293, 9.971], [-7.113, 0.866, 10.343], [-15.194, 0.866, 10.343], [-23.274, 0.866, 10.343], [-6.919, 4.253, 10.374], [-14.999, 4.253, 10.374], [-23.08, 4.253, 10.374], [-0.527, 1.671, 10.778], [-8.608, 1.671, 10.778], [-16.689, 1.671, 10.778], [-0.321, 3.424, 10.824], [-8.402, 3.424, 10.824], [-16.483, 3.424, 10.824], [-4.084, 1.718, 11.161], [-12.164, 1.718, 11.161], [-20.245, 1.718, 11.161], [-4.077, 3.472, 11.372], [-12.158, 3.472, 11.372], [-20.239, 3.472, 11.372], [-5.703, 4.077, 11.662], [-13.784, 4.077, 11.658], [-21.866, 4.076, 11.667], [-5.745, 0.989, 11.801], [-13.829, 0.98, 11.746], [-21.895, 0.984, 11.794], [-1.052, 1.069, 12.356], [-9.117, 1.071, 12.375], [-17.262, 1.05, 12.332], [-1.211, 4.19, 12.351], [-9.333, 4.176, 12.38], [-17.402, 4.196, 12.333], [-2.84, 1.631, 12.785], [-10.967, 1.582, 12.793], [-19.042, 1.608, 12.778], [-3.018, 3.666, 12.766], [-11.151, 3.628, 12.819], [-19.195, 3.637, 12.78], [-6.482, 3.624, 13.366], [-14.618, 3.559, 13.308], [-22.638, 3.592, 13.386], [-6.466, 1.551, 13.54], [-14.655, 1.574, 13.368], [-22.638, 1.558, 13.492], [-0.012, 0.933, 13.768], [-8.099, 0.942, 13.809], [-16.254, 0.967, 13.77], [-0.001, 4.347, 14.144], [-8.059, 4.354, 14.188], [-16.143, 4.388, 14.146], [-3.743, 0.928, 14.376], [-11.942, 0.819, 14.29], [-19.968, 0.873, 14.315], [-3.548, 4.308, 14.287], [-11.7, 4.213, 14.385], [-19.733, 4.264, 14.303], [-5.208, 1.809, 14.754], [-13.464, 1.598, 14.639], [-21.421, 1.713, 14.764], [-5.068, 3.585, 14.803], [-13.161, 3.35, 14.911], [-21.216, 3.485, 14.903], [-0.664, 1.744, 15.177], [-8.754, 1.762, 15.232], [-16.963, 1.847, 15.114], [-0.793, 3.476, 15.5], [-8.854, 3.507, 15.547], [-16.967, 3.578, 15.498], [-2.398, 4.14, 15.574], [-10.467, 4.112, 15.602], [-18.57, 4.207, 15.586], [-2.184, 0.96, 15.892], [-10.456, 0.89, 15.916], [-18.487, 0.987, 15.929], [-5.678, 1.428, 16.389], [-14.092, 1.092, 16.18], [-21.983, 1.171, 16.33], [-4.369, 5.153, 16.544], [-14.357, 4.435, 16.169], [-20.819, 4.817, 16.47], [-6.18, 3.412, 16.483], [-12.863, 2.491, 16.695], [-22.456, 2.964, 16.633], [-8.026, 3.929, 17.125], [-15.984, 3.688, 17.003], [-24.122, 3.767, 16.999], [-7.524, 0.997, 16.508], [-15.765, 1.659, 16.557], [-23.697, 0.573, 16.455], [-2.505, 5.693, 18.818], [-0.19, 7.574, 18.664], [-4.932, 9.236, 18.901], [-9.867, 6.525, 18.81], [-7.377, 7.852, 18.748], [-12.079, 4.703, 18.793], [-17.146, 6.776, 18.819], [-14.733, 8.287, 18.68], [-19.437, 5.336, 18.815], [-21.802, 9.064, 18.923], [-2.702, 8.466, 18.718], [-0.303, 4.806, 18.713], [-5.296, 6.998, 18.427], [-9.7, 8.806, 18.524], [-7.482, 5.218, 18.817], [-12.057, 7.433, 18.936], [-17.032, 9.622, 18.604], [-14.461, 6.155, 18.631], [-19.511, 7.98, 18.778], [-21.827, 6.231, 18.548], [-3.738, 7.619, 20.606], [-1.327, 9.18, 20.603], [-6.185, 6.078, 20.578], [-10.976, 8.162, 20.682], [-8.581, 9.685, 20.572], [-13.446, 6.628, 20.616], [-18.273, 8.683, 20.573], [-15.854, 5.084, 20.52], [-20.711, 7.134, 20.562], [-23.175, 5.618, 20.555], [-1.331, 6.642, 20.585], [-23.174, 8.153, 20.558], [-3.75, 5.08, 20.638], [-8.603, 7.142, 20.628], [-6.18, 8.612, 20.642], [-10.993, 5.537, 20.61], [-15.844, 7.665, 20.587], [-13.44, 9.221, 20.562], [-18.266, 6.108, 20.629], [-20.72, 9.736, 20.647], [-2.532, 5.844, 22.521], [-0.108, 7.386, 22.521], [-4.956, 9.444, 22.521], [-9.804, 6.358, 22.521], [-7.38, 7.901, 22.521], [-12.229, 4.815, 22.521], [-17.077, 6.872, 22.521], [-14.653, 8.415, 22.521], [-19.501, 5.329, 22.521], [-21.925, 8.929, 22.521], [-2.532, 8.415, 22.521], [-0.108, 4.815, 22.521], [-4.956, 6.872, 22.521], [-9.804, 8.929, 22.521], [-7.38, 5.33, 22.521], [-12.228, 7.387, 22.521], [-17.077, 9.444, 22.521], [-14.653, 5.844, 22.521], [-19.501, 7.901, 22.521], [-21.925, 6.358, 22.521], [-3.744, 7.644, 24.604], [-1.32, 9.186, 24.604], [-6.168, 6.101, 24.604], [-11.016, 8.158, 24.604], [-8.592, 9.701, 24.604], [-13.441, 6.615, 24.604], [-18.289, 8.672, 24.604], [-15.865, 5.072, 24.604], [-20.713, 7.129, 24.604], [-23.138, 5.587, 24.604], [-1.32, 6.615, 24.604], [-23.138, 8.158, 24.604], [-3.744, 5.072, 24.604], [-8.592, 7.129, 24.604], [-6.168, 8.672, 24.604], [-11.016, 5.587, 24.604], [-15.865, 7.644, 24.604], [-13.441, 9.186, 24.604], [-18.289, 6.101, 24.604], [-20.713, 9.701, 24.604]]}, "structure_relaxed_by_DFT": {"cell_angstrom": [[0.0, 5.143, 0.0], [-24.242, 0.0, 0.0], [0.0, 0.0, 30.104]], "elements": ["O", "O", "O", "Al", "Al", "Al", "O", "O", "O", "O", "O", "O", "Al", "Al", "Al", "Al", "Al", "Al", "O", "O", "O", "O", "O", "O", "Al", "Al", "Al", "O", "O", "O", "Li", "Li", "Li", "O", "O", "O", "Li", "Li", "Li", "Li", "Li", "Li", "O", "O", "O", "Li", "Li", "Li", "O", "O", "O", "Al", "Al", "Al", "O", "O", "O", "O", "O", "O", "Al", "Al", "Al", "Al", "Al", "Al", "O", "O", "O", "O", "O", "O", "Al", "Al", "Al", "O", "O", "O", "Li", "Li", "Li", "O", "O", "O", "Li", "Li", "Li", "Li", "Li", "Li", "O", "O", "O", "Li", "Li", "Li", "O", "O", "O", "Al", "Al", "Al", "O", "O", "O", "O", "O", "O", "Al", "Al", "Al", "Al", "Al", "Al", "O", "O", "O", "O", "O", "O", "Al", "Al", "Al", "O", "O", "O", "Li", "Li", "Li", "O", "O", "O", "Li", "Li", "Li", "Li", "Li", "Li", "O", "O", "O", "Li", "Li", "Li", "Cr", "Cr", "Cr", "Cr", "Cr", "Cr", "Cr", "Cr", "Cr", "Cr", "Cr", "Cr", "Cr", "Cr", "Cr", "Cr", "Cr", "Cr", "Cr", "Cr", "Cr", "Cr", "Cr", "Cr", "Cr", "Cr", "Cr", "Cr", "Cr", "Cr", "Cr", "Cr", "Cr", "Cr", "Cr", "Cr", "Cr", "Cr", "Cr", "Cr", "Cr", "Cr", "Cr", "Cr", "Cr", "Cr", "Cr", "Cr", "Cr", "Cr", "Cr", "Cr", "Cr", "Cr", "Cr", "Cr", "Cr", "Cr", "Cr", "Cr", "Cr", "Cr", "Cr", "Cr", "Cr", "Cr", "Cr", "Cr", "Cr", "Cr", "Cr", "Cr", "Cr", "Cr", "Cr", "Cr", "Cr", "Cr", "Cr", "Cr"], "positions_angstrom": [[-4.962, 1.299, 5.5], [-13.043, 1.299, 5.5], [-21.124, 1.299, 5.5], [-6.441, 0.74, 6.029], [-14.522, 0.74, 6.029], [-22.603, 0.74, 6.029], [-7.016, 4.312, 5.919], [-15.097, 4.312, 5.919], [-23.178, 4.312, 5.919], [-2.26, 0.896, 6.5], [-10.341, 0.896, 6.5], [-18.422, 0.896, 6.5], [-2.227, 4.379, 6.811], [-10.308, 4.379, 6.811], [-18.389, 4.379, 6.811], [-3.824, 1.706, 6.714], [-11.905, 1.706, 6.714], [-19.986, 1.706, 6.714], [-3.62, 3.436, 6.876], [-11.701, 3.436, 6.876], [-19.782, 3.436, 6.876], [-7.287, 1.692, 7.191], [-15.368, 1.692, 7.191], [-23.449, 1.692, 7.191], [-7.358, 3.442, 7.348], [-15.438, 3.442, 7.348], [-23.519, 3.442, 7.348], [-0.974, 3.696, 7.739], [-9.054, 3.696, 7.739], [-17.135, 3.696, 7.739], [-1.046, 1.598, 7.747], [-9.127, 1.598, 7.747], [-17.208, 1.598, 7.747], [-4.386, 1.087, 8.312], [-12.467, 1.087, 8.312], [-20.548, 1.087, 8.312], [-4.598, 4.178, 8.351], [-12.678, 4.178, 8.351], [-20.759, 4.178, 8.351], [-6.155, 1.641, 8.861], [-14.236, 1.641, 8.861], [-22.316, 1.641, 8.861], [-6.369, 3.68, 8.8], [-14.45, 3.68, 8.8], [-22.53, 3.68, 8.8], [-1.721, 3.531, 9.482], [-9.802, 3.531, 9.482], [-17.882, 3.531, 9.482], [-1.756, 1.491, 9.534], [-9.837, 1.491, 9.534], [-17.918, 1.491, 9.534], [-3.392, 0.911, 9.764], [-11.473, 0.911, 9.764], [-19.553, 0.911, 9.764], [-3.394, 4.293, 9.971], [-11.474, 4.293, 9.971], [-19.555, 4.293, 9.971], [-7.113, 0.866, 10.343], [-15.194, 0.866, 10.343], [-23.274, 0.866, 10.343], [-6.919, 4.253, 10.374], [-14.999, 4.253, 10.374], [-23.08, 4.253, 10.374], [-0.527, 1.671, 10.778], [-8.608, 1.671, 10.778], [-16.689, 1.671, 10.778], [-0.321, 3.424, 10.824], [-8.402, 3.424, 10.824], [-16.483, 3.424, 10.824], [-4.084, 1.718, 11.161], [-12.164, 1.718, 11.161], [-20.245, 1.718, 11.161], [-4.077, 3.472, 11.372], [-12.158, 3.472, 11.372], [-20.239, 3.472, 11.372], [-5.7, 4.08, 11.648], [-13.782, 4.081, 11.642], [-21.863, 4.081, 11.652], [-5.738, 0.983, 11.801], [-13.82, 0.974, 11.751], [-21.888, 0.981, 11.795], [-1.065, 1.054, 12.333], [-9.13, 1.059, 12.354], [-17.274, 1.035, 12.311], [-1.208, 4.185, 12.36], [-9.326, 4.17, 12.396], [-17.397, 4.189, 12.342], [-2.837, 1.629, 12.783], [-10.961, 1.584, 12.797], [-19.032, 1.615, 12.778], [-3.003, 3.654, 12.748], [-11.136, 3.619, 12.8], [-19.183, 3.634, 12.764], [-6.48, 3.611, 13.357], [-14.606, 3.551, 13.294], [-22.644, 3.594, 13.366], [-6.472, 1.551, 13.488], [-14.662, 1.573, 13.339], [-22.65, 1.567, 13.45], [-0.019, 0.935, 13.744], [-8.099, 0.938, 13.783], [-16.256, 0.959, 13.748], [-0.012, 4.342, 14.101], [-8.056, 4.346, 14.145], [-16.14, 4.376, 14.106], [-3.75, 0.912, 14.322], [-11.951, 0.811, 14.249], [-19.975, 0.881, 14.269], [-3.554, 4.293, 14.266], [-11.691, 4.21, 14.367], [-19.732, 4.274, 14.282], [-5.218, 1.782, 14.716], [-13.469, 1.588, 14.616], [-21.423, 1.721, 14.719], [-5.07, 3.557, 14.762], [-13.16, 3.342, 14.863], [-21.227, 3.495, 14.847], [-0.686, 1.748, 15.141], [-8.758, 1.758, 15.196], [-16.974, 1.837, 15.079], [-0.802, 3.477, 15.465], [-8.836, 3.499, 15.514], [-16.968, 3.566, 15.457], [-2.407, 4.13, 15.559], [-10.448, 4.106, 15.571], [-18.562, 4.215, 15.558], [-2.222, 0.961, 15.856], [-10.454, 0.888, 15.893], [-18.5, 1.001, 15.898], [-5.703, 1.383, 16.337], [-14.091, 1.076, 16.157], [-22.009, 1.196, 16.28], [-4.37, 5.104, 16.509], [-14.367, 4.412, 16.071], [-20.837, 4.822, 16.46], [-6.14, 3.369, 16.476], [-12.862, 2.518, 16.662], [-22.479, 3.022, 16.534], [-7.997, 3.866, 17.078], [-15.977, 3.64, 16.945], [-24.155, 3.794, 16.962], [-7.544, 0.962, 16.46], [-15.773, 1.641, 16.527], [-23.744, 0.608, 16.393], [-2.61, 5.899, 18.742], [-0.103, 7.459, 18.632], [-5.031, 9.402, 18.879], [-9.858, 6.371, 18.787], [-7.431, 7.815, 18.737], [-12.204, 4.841, 18.724], [-17.104, 6.923, 18.808], [-14.686, 8.437, 18.661], [-19.469, 5.4, 18.766], [-21.911, 9.011, 18.892], [-2.679, 8.451, 18.639], [-0.236, 4.9, 18.667], [-5.097, 6.803, 18.373], [-9.793, 8.969, 18.528], [-7.482, 5.256, 18.77], [-12.173, 7.443, 18.916], [-17.045, 9.583, 18.556], [-14.554, 5.925, 18.634], [-19.531, 7.97, 18.673], [-21.912, 6.398, 18.434], [-3.777, 7.656, 20.792], [-1.361, 9.227, 20.779], [-6.204, 6.123, 20.792], [-11.018, 8.201, 20.839], [-8.624, 9.706, 20.817], [-13.467, 6.665, 20.821], [-18.3, 8.722, 20.784], [-15.869, 5.113, 20.765], [-20.735, 7.164, 20.792], [-23.186, 5.658, 20.759], [-1.343, 6.659, 20.775], [-23.177, 8.194, 20.802], [-3.784, 5.11, 20.815], [-8.612, 7.139, 20.812], [-6.206, 8.658, 20.825], [-11.026, 5.598, 20.831], [-15.871, 7.695, 20.8], [-13.464, 9.242, 20.801], [-18.288, 6.136, 20.804], [-20.734, 9.762, 20.82], [-2.555, 5.876, 22.885], [-0.13, 7.419, 22.885], [-4.979, 9.476, 22.885], [-9.827, 6.391, 22.885], [-7.403, 7.934, 22.885], [-12.252, 4.848, 22.885], [-17.1, 6.905, 22.885], [-14.676, 8.448, 22.885], [-19.524, 5.362, 22.885], [-21.948, 8.962, 22.885], [-2.555, 8.448, 22.885], [-0.13, 4.848, 22.885], [-4.979, 6.905, 22.885], [-9.827, 8.962, 22.885], [-7.403, 5.362, 22.885], [-12.252, 7.419, 22.885], [-17.1, 9.476, 22.885], [-14.676, 5.876, 22.885], [-19.524, 7.934, 22.885], [-21.948, 6.391, 22.885], [-3.767, 7.676, 24.967], [-1.343, 9.219, 24.967], [-6.191, 6.134, 24.967], [-11.04, 8.191, 24.967], [-8.615, 9.734, 24.967], [-13.464, 6.648, 24.967], [-18.312, 8.705, 24.967], [-15.888, 5.105, 24.967], [-20.736, 7.162, 24.967], [-23.16, 5.619, 24.967], [-1.343, 6.648, 24.968], [-23.16, 8.191, 24.968], [-3.767, 5.105, 24.968], [-8.615, 7.162, 24.968], [-6.191, 8.705, 24.968], [-11.039, 5.619, 24.968], [-15.888, 7.676, 24.968], [-13.464, 9.219, 24.968], [-18.312, 6.134, 24.968], [-20.736, 9.734, 24.968]]}, "run_times": ["search of a film's placings with PET-MAD (224 atoms): 410 s on 16 vCPUs (Intel Xeon).", "r²SCAN+rVV10 relaxation of a slab in our DFT code (224 atoms): 798 s on 60 vCPUs (Intel Xeon).", "r²SCAN+rVV10 relaxation of a slab in our DFT code, 6 runs (80 to 144 atoms): 82 to 1,000 s each on 16 vCPUs (AMD EPYC).", "r²SCAN+rVV10 levels of a slab in our DFT code (224 atoms): 207 s on 60 vCPUs (AMD EPYC)."]}